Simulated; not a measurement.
{"formula": "GaTiTaO6", "space_group": "P4_2nm", "property": "electronic permittivity and Born charges", "method": {"name": "HSE06 perturbation theory, with the ions held, on the structure from r²SCAN", "program": "dft", "known_error": "In our tests of HSE06 on 19 crystals without moments, the electronic permittivity was typically 2% from the measured one, and at worst 35% too low."}, "notes": ["The indices and the reflectance, at normal incidence, hold well below the gap and above the vibrations, and the polarisability is by Clausius and Mossotti's relation. A single permittivity is a mean over directions, and the single index and the reflectance follow from the mean electronic permittivity. The principal indices are listed lowest first, and the birefringence is their spread.", "Tensors have x along a and y in the plane of a and b, and a Born tensor is that of the atom at its site's listed position, with a row for each direction of the field. An element's sites are numbered in the structure's order.", "The values leave out spin–orbit coupling.", "The remaining notes are on the crystal's structure and ground state.", "The gap in r²SCAN is typically 20 to 30% too narrow, by our tests."], "caution": "Some of these results are doubtful; see the notes after them.", "values": {"electronic_permittivity": 4.97, "refractive_index": 2.23, "principal_refractive_indices": [2.183, 2.183, 2.319], "birefringence": 0.135, "reflectance_below_the_gap": 0.145, "electronic_polarisability_Å3_per_formula_unit": 13.1, "electronic_permittivity_tensor": [[4.77, 0, 0], [0, 4.77, 0], [0, 0, 5.38]], "born_charges_e": [{"site": "Ga", "mean": 3.81, "tensor": [[3.7, -0.47, 0], [-0.47, 3.7, 0], [0, 0, 4.03]]}, {"site": "Ti", "mean": 6.04, "tensor": [[5.74, -0.76, 0], [-0.76, 5.74, 0], [0, 0, 6.64]]}, {"site": "Ta", "mean": 7.19, "tensor": [[6.82, -0.77, 0], [-0.77, 6.82, 0], [0, 0, 7.92]]}, {"site": "O1", "mean": -2.88, "tensor": [[-2.99, -1.63, 0.5], [-1.63, -2.99, 0.5], [0.52, 0.52, -2.67]]}, {"site": "O2", "mean": -2.75, "tensor": [[-2.23, -0.92, 0.09], [-0.92, -2.23, 0.09], [0.07, 0.07, -3.79]]}, {"site": "O3", "mean": -2.89, "tensor": [[-2.91, -1.58, -0.62], [-1.58, -2.91, -0.62], [-0.56, -0.56, -2.84]]}]}, "structure": {"cell": {"a": 4.624, "c": 8.992}, "sites": [["Ga", "2a", 0, 0, 0], ["Ti", "2a", 0, 0, 0.332], ["Ta", "2a", 0, 0, 0.666], ["O", "4c", 0.1953, 0.1953, 0.1673], ["O", "4c", 0.1955, 0.1955, 0.4982], ["O", "4c", 0.199, 0.199, 0.8321]], "relaxed_in": "r²SCAN", "starting_structure": "a calculated one from the Materials Project"}, "ground_state": {"method": "r²SCAN", "program": "dft", "energy_above_hull_meV_per_atom": 24, "magnetic_order": "none"}, "notes_on_the_results": {"notes": ["The structure's stability wasn't tested in HSE06. In r²SCAN a vibration at Γ is imaginary, at 25i cm⁻¹."]}, "run_times": {"this_property": ["HSE06 single point (18 atoms, 32 k-points): 11 s on 16 vCPUs (AMD EPYC).", "HSE06 DFPT permittivity and Born charges with their ground state (18 atoms, 32 k-points, further k-points of its own for the field's response): 39 s on 16 vCPUs (Intel Xeon 6975P-C).", "Together these used 13 vCPU-minutes."]}}